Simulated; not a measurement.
{"formula": "Na2RhTeO6", "space_group": "R3", "property": "band gap", "method": {"name": "HSE06, without phonons or spin–orbit coupling", "program": "dft", "known_error": "In our one test on a magnet of a 4d or 5d metal HSE06's gap was about 2 eV wider than the measured one, and in 44 magnetic insulators of 3d metals it missed by 0.7 eV on average."}, "notes": ["Whether the gap is direct is judged in the zone of the magnetic cell, which is 4 times as large as the crystal's primitive cell and folds its bands.", "Spin–orbit coupling, which is left out, may change this gap.", "An atomic sphere holds only a third to three quarters of a 4d or 5d ion's spin.", "The remaining notes are on the crystal's structure and ground state.", "The magnetic orders were compared without spin–orbit coupling, which is strong on Rh, and can change which is lowest.", "r²SCAN can choose the wrong magnetic order, or give one to a crystal that really has none."], "caution": "The crystal's structure or ground state is in some doubt; see the notes after the results.", "values": {"band_gap_eV": 2.07, "gap_type": "direct", "least_direct_gap_eV": 2.07, "band_gap_with_spin_orbit_eV": null, "sizes_of_the_largest_moments_within_atomic_spheres_μB": {"Rh": 0.55, "O": 0.13}}, "structure": {"cell": {"a": 5.238, "c": 15.808}, "sites": [["Na", "3a", 0, 0, 0], ["Na", "3a", 0, 0, 0.2817], ["Rh", "3a", 0, 0, 0.4753], ["Te", "3a", 0, 0, 0.8019], ["O", "9b", -0.0003, 0.3803, 0.0691], ["O", "9b", 0.0528, 0.7045, 0.5415]], "relaxed_in": "r²SCAN", "starting_structure": "a calculated one, made by putting other elements into a structure from the Materials Project or the Crystallography Open Database and relaxing it with the learned potential PET-OMat"}, "ground_state": {"method": "r²SCAN", "program": "dft", "energy_above_hull_meV_per_atom": 6, "band_gap_eV": 0.61, "band_gap_with_spin_orbit_eV": 0.6, "magnetic_order": "antiferromagnetic", "kind_of_order_is_decided_in_this_method": false}, "notes_on_the_results": {"notes": ["HSE06 with spin–orbit coupling isn't set up here for magnets. The change that the coupling makes in r²SCAN would leave a gap of 2.06 eV, but what it does to this partly filled shell there needn't hold in HSE06.", "The remaining notes are on the crystal's structure and ground state.", "The magnetic order is undecided, since the lowest states are too close to rank with confidence.", "The gap depends on the order: in r²SCAN and on the same k-points, another state, with a net moment of 1.0 μB per formula unit, has a gap that is 0.13 eV narrower.", "In its magnetic order, a distortion strains the crystal by up to 0.6% and shifts atoms by up to 0.06 Å, which is averaged out in the structure that is given."]}, "run_times": {"this_property": ["HSE06 single point with band energies (40 atoms, 18 k-points, bands at 6 k-points, spin-polarised): 2.6 min on 32 vCPUs (Intel Xeon)."]}}